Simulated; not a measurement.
{"formula": "CrMnRuSb", "space_group": "F-43m", "property": "plasma frequency and Fermi velocity", "method": {"name": "r²SCAN", "program": "The DFT code and BoltzTraP2 26.3.1", "known_error": "In our tests on 28 metals, its plasma frequencies missed the measured ones by 13% in the median and were mostly too high, most of all in the magnets Fe and FeSn, at 1.7 and 2.6 times the measured."}, "notes": ["BoltzTraP2 interpolated the bands from 120 irreducible k-points. The sums over the Fermi surface are at 300 K, without spin–orbit coupling. The plasma frequency is Drude's, unscreened. All electrons are taken to have one mean free path λ, which isn't calculated. Correlations that make electrons heavier are left out.", "These are the figures of the magnetic order that is given, and can change much with that order.", "The remaining notes are on the crystal's structure and ground state.", "r²SCAN puts the magnetic metals Cr, Fe and Co too low in energy beside many of their compounds, so one that has been made can seem unstable, most of all where that element is among its competing phases.", "r²SCAN can give a metal moments that are too large, or that the real one lacks, and can choose the wrong order."], "values": {"plasma_frequency_eV": 2.66, "rms_fermi_velocity_1e5_m_per_s": 2.29, "resistivity_times_mean_free_path_1e-16_ohm_m2": 22.8, "spin_polarisation_of_current_percent": 48}, "structure": {"cell": {"a": 6.257}, "sites": [["Cr", "4a", 0, 0, 0], ["Mn", "4c", 0.25, 0.25, 0.25], ["Ru", "4b", 0.5, 0.5, 0.5], ["Sb", "4d", 0.75, 0.75, 0.75]], "relaxed_in": "r²SCAN", "starting_structure": "a calculated one from the Open Quantum Materials Database"}, "ground_state": {"method": "r²SCAN", "program": "dft", "energy_above_hull_meV_per_atom": 84, "magnetic_order": "ferrimagnetic"}, "notes_on_the_results": {"notes": ["The mean plasma frequency is 2.29 eV for the majority spin and 1.35 eV for the minority spin, which add in squares. In these sums the two spins have 0.09 and 0.70 states per eV and atom, with root-mean-square velocities of 5.95 and 1.23 × 10⁵ m/s. With one relaxation time, the current's spin polarisation is 48%, in favour of the majority spin."]}, "run_times": {"this_property": ["r²SCAN single point with band energies, 2 runs (4 atoms, 15×15×15 k-mesh, spin-polarised): 25 s (bands at 56 k-points) and 31 s (bands at 120 k-points) on 4 vCPUs (Intel Xeon).", "r²SCAN single point with band energies (4 atoms, 15×15×15 k-mesh, bands at 320 k-points, spin-polarised): 17 s on 16 vCPUs (Intel Xeon).", "BoltzTraP2, band interpolation and Boltzmann transport, 2 runs (4 atoms, 10 bands): 20 s (120 irreducible k-points) and 21 s (56 irreducible k-points) on 4 vCPUs (AMD EPYC).", "Together these used 11 vCPU-minutes."]}}